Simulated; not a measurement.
{"material": "amorphous SiO₂/largely crystalline HfO₂ with an oxide layer of 50% Sr and 50% Zr", "family": "dipole layers between amorphous silica and largely crystalline hafnia", "design": {"dopant": "Zr", "codopant": "Sr", "share": 50}, "added_cations_1e14_per_cm2": {"Sr": 3.63, "Zr": 3.63}, "method": "Learned potentials made this structure. NEP89 quenched the two films, and PET-MAD relaxed them, and then, with every mass set to 25 u, melted the middle of the stack at 5000 K, held it at 3200 K for 4.5 ps, cooled it to 1400 K in 9 ps and then to 100 K, and relaxed it. r²SCAN at 500 eV (PAW, Γ point, dipole correction) then relaxed it for up to 12 steps, towards 0.12 eV/Å. Atoms tagged 0 stayed where the potentials put them, and those tagged 2 moved as one body. The undoped stacks' and crystalline oxides' values were calculated beforehand in the DFT code, with the same PAW files. A threshold shift is the vacuum step of a blank, which is the same stack with a layer of HfO₂, less this stack's.", "check_against_measurements": "This method missed its check: for six elements, differences between mean shifts were 0.32 V off, where 0.25 was allowed and predicting no change gives 0.44. That supports a large change's direction, and not its size. The other quantities are unchecked. Measured with Sr alone, in other stacks: the most negative of five caps of unknown dose (Kirsch et al., Applied Physics Letters, 2008), whose shifts were 0.25 to 0.6 V in size (Sivasubramani et al., VLSI Symposium 2007). No measured shift was compared for Zr.", "limits": "There is no silicon channel, gate metal or fixed charge, and the layer was put at the interface by hand. The potentials have no explicit long-range electrostatics. PET-MAD's energies favour large dipoles more than r²SCAN's do, so it probably exaggerates differences between layers. The slab's free faces can set its gap. The melt's height is fixed by an assumed volume for each oxide, which the added thickness mostly repeats.", "note": "This is one small glass. Its step scatters from glass to glass by 0.6 to 1.2 V, depending on the layer, so only the mean of many is a prediction. A state's shares are as the DFT code divides it among the atoms, and another division would give other shares.", "zero_of_the_shifts": "The blank only adds HfO₂ to HfO₂, which should shift nothing, yet its vacuum step lies 0.26 ± 0.05 V from that of the stack with no layer, for an unknown cause. So the zero of these shifts is unsure by about that much, and those from the blank were mostly more negative than the measured ones.", "threshold_shift_of_all_cells_V": {"mean": -0.602, "standard_error": 0.078, "cells": 128, "mean_from_the_stack_with_no_layer": -0.338}, "r2SCAN": {"vacuum_step_hafnia_less_silica_eV": -1.781, "slab_gap_eV": 3.777, "highest_filled_state_shares": {"O": 0.95, "Si": 0.04, "Hf": 0.0, "Zr": 0.0, "Sr": 0.0}, "lowest_empty_state_shares": {"O": 0.5, "Si": 0.0, "Hf": 0.49, "Zr": 0.0, "Sr": 0.0}, "threshold_shift_V": 0.106, "largest_force_left_eV_per_angstrom": 0.12, "dopants": {"Sr": {"effective_coordination_number": 5.58, "oxygen_bond_angstrom": 2.548, "share_of_its_oxygens_on_Si": 0.41, "share_of_its_oxygens_on_Hf": 0.64}, "Zr": {"effective_coordination_number": 4.71, "oxygen_bond_angstrom": 2.07, "share_of_its_oxygens_on_Si": 0.42, "share_of_its_oxygens_on_Hf": 0.58}}, "Si_O_Si_bridges": 42, "oxygens_on_one_Si": 13, "O_O_bonds": 0}, "structure_from_the_learned_potentials": {"cell_angstrom": [10.5, 10.5, 29.0], "elements": "O O O Si O O O Si Si Si O O O O Si O O O O O O O O O O Si Si O O O Si Si O Si O O Si O O O Si Si Si O Si O O Si O O O O O O O O Si O Si O O Si Si O Si O Si Si O Si O O O Hf O O Hf O O Hf O O O Hf O O Hf Hf Hf O O Hf Hf O O O Hf Hf O O O O O O O Hf O Hf Hf Hf O O O O O O O Hf O O Hf O O Hf O Hf O O O Hf Hf O Hf O O O O O O O O Hf Hf O Zr Sr O Sr O O O Zr O O Zr O Zr Sr O O O O O Sr", "tags": "10011101101011011000001010011010111000100000101001110010001011000011011122122111111212222111221121222212211112121222111122112111111121211222212111111111111111111111", "positions_angstrom": [[6.993, 0.654, 11.979], [8.244, 7.063, 5.057], [1.873, 1.411, 6.876], [1.689, 4.449, 13.869], [0.658, 8.155, 11.478], [2.462, 6.775, 10.121], [1.326, 9.439, 7.145], [7.358, 6.417, 10.776], [9.775, 2.675, 9.488], [7.905, 9.722, 8.352], [6.969, 3.198, 12.198], [9.821, 8.393, 6.335], [8.296, 9.102, 12.412], [0.632, 5.096, 11.208], [4.308, 3.884, 6.265], [1.736, 3.299, 12.642], [5.209, 3.533, 10.36], [9.495, 9.501, 8.682], [7.973, 9.884, 5.142], [5.726, 4.216, 5.542], [7.394, 2.097, 5.409], [3.8, 10.243, 7.37], [9.196, 1.975, 12.862], [7.485, 3.846, 7.459], [7.389, 5.771, 9.282], [7.238, 3.66, 5.846], [0.405, 1.994, 6.626], [0.595, 2.516, 10.469], [6.125, 5.703, 11.564], [1.698, 5.361, 7.612], [4.359, 8.998, 12.894], [2.68, 9.256, 7.993], [2.725, 3.926, 10.058], [2.124, 8.258, 10.773], [8.563, 1.982, 10.282], [7.784, 0.582, 7.472], [1.443, 4.853, 6.082], [3.001, 4.612, 5.571], [8.699, 6.134, 11.644], [8.394, 4.509, 5.067], [8.338, 4.94, 8.316], [3.43, 1.327, 7.266], [1.965, 6.646, 8.551], [0.536, 7.417, 8.608], [7.06, 9.489, 11.297], [4.382, 4.26, 7.869], [9.433, 4.225, 9.264], [0.031, 8.687, 7.738], [7.431, 8.528, 7.314], [2.304, 9.433, 9.61], [3.023, 8.781, 12.006], [5.561, 9.167, 11.898], [0.649, 3.451, 5.989], [0.347, 5.81, 5.278], [7.175, 10.11, 9.734], [4.195, 2.248, 6.178], [9.213, 5.822, 5.593], [9.158, 5.789, 7.22], [5.702, 4.164, 11.796], [9.852, 1.128, 5.745], [4.454, 7.803, 14.014], [1.476, 3.77, 11.064], [8.248, 0.815, 5.918], [3.086, 7.684, 7.933], [8.273, 8.459, 5.898], [10.147, 2.132, 8.021], [8.78, 8.982, 13.933], [4.053, 3.425, 9.251], [3.798, 1.894, 8.738], [7.978, 1.933, 11.821], [2.278, 5.862, 13.314], [7.171, 7.954, 10.572], [9.235, 1.038, 21.667], [5.311, 9.875, 22.368], [8.529, 5.135, 16.246], [4.037, 2.732, 23.566], [5.51, 6.195, 22.055], [3.634, 0.64, 16.378], [9.561, 7.898, 21.062], [0.632, 4.36, 18.905], [0.475, 3.134, 17.352], [9.272, 5.162, 19.054], [0.157, 4.958, 14.299], [2.93, 7.758, 23.312], [9.505, 7.464, 14.136], [1.143, 4.408, 21.872], [5.404, 2.662, 22.025], [7.864, 0.995, 23.203], [0.473, 6.404, 21.855], [7.045, 2.752, 15.527], [2.57, 4.778, 18.47], [6.546, 4.376, 16.399], [2.69, 4.411, 23.175], [3.491, 9.713, 23.76], [8.975, 3.871, 21.421], [6.411, 4.729, 18.447], [0.072, 2.606, 22.132], [5.799, 7.828, 19.189], [6.11, 8.144, 22.857], [6.959, 5.983, 23.553], [3.897, 4.315, 21.53], [6.425, 4.381, 21.648], [5.924, 5.599, 15.067], [8.824, 9.516, 23.166], [1.236, 8.353, 22.402], [7.791, 4.124, 19.727], [8.225, 2.344, 18.969], [6.755, 0.813, 19.387], [4.404, 3.943, 18.886], [8.086, 7.617, 22.727], [0.968, 6.335, 19.948], [9.233, 2.665, 23.685], [5.642, 9.628, 20.174], [1.56, 2.741, 23.737], [1.661, 6.167, 23.616], [1.214, 0.749, 22.197], [8.453, 10.275, 19.081], [2.899, 6.763, 17.992], [5.684, 2.588, 19.898], [4.495, 6.239, 19.252], [10.322, 9.845, 21.604], [3.964, 7.785, 21.654], [6.972, 6.974, 20.831], [0.612, 10.316, 15.942], [6.248, 0.052, 23.943], [4.105, 5.819, 14.425], [0.699, 6.225, 17.438], [9.335, 0.62, 16.766], [1.992, 8.909, 15.639], [0.011, 7.85, 18.9], [10.043, 1.179, 18.675], [7.23, 7.897, 17.917], [7.997, 4.309, 23.05], [0.316, 9.947, 19.718], [6.528, 0.934, 21.639], [1.829, 8.365, 18.56], [4.187, 10.243, 13.925], [6.758, 2.748, 23.533], [9.389, 6.041, 23.063], [3.914, 0.936, 21.689], [4.116, 6.023, 23.574], [7.897, 9.577, 17.045], [2.79, 1.132, 23.336], [1.282, 0.691, 17.678], [3.861, 9.216, 15.82], [5.494, 1.818, 14.017], [7.648, 9.203, 15.076], [9.404, 2.779, 15.214], [1.223, 1.462, 15.083], [3.42, 6.589, 16.13], [9.763, 8.349, 17.006], [9.912, 6.369, 15.903], [0.36, 2.59, 19.987], [10.039, 9.97, 14.217], [2.542, 2.355, 16.728], [4.612, 3.625, 16.923], [10.427, 6.518, 12.373], [0.757, 0.83, 12.598], [2.624, 3.962, 15.095], [4.332, 8.488, 17.801], [6.316, 0.2, 17.592], [4.665, 4.126, 13.032], [3.194, 2.307, 18.657], [3.054, 10.437, 19.24]]}, "structure_after_r2SCAN": {"cell_angstrom": [10.5, 10.5, 29.0], "elements": "O O O Si O O O Si Si Si O O O O Si O O O O O O O O O O Si Si O O O Si Si O Si O O Si O O O Si Si Si O Si O O Si O O O O O O O O Si O Si O O Si Si O Si O Si Si O Si O O O Hf O O Hf O O Hf O O O Hf O O Hf Hf Hf O O Hf Hf O O O Hf Hf O O O O O O O Hf O Hf Hf Hf O O O O O O O Hf O O Hf O O Hf O Hf O O O Hf Hf O Hf O O O O O O O O Hf Hf O Zr Sr O Sr O O O Zr O O Zr O Zr Sr O O O O O Sr", "tags": "10011101101011011000001010011010111000100000101001110010001011000011011122122111111212222111221121222212211112121222111122112111111121211222212111111111111111111111", "positions_angstrom": [[7.062, 0.615, 11.966], [8.244, 7.063, 5.057], [1.873, 1.411, 6.876], [1.788, 4.371, 13.768], [0.7, 8.124, 11.467], [2.486, 6.754, 10.109], [1.326, 9.439, 7.145], [7.357, 6.386, 10.742], [9.793, 2.675, 9.472], [7.905, 9.722, 8.352], [7.092, 3.171, 12.124], [9.821, 8.393, 6.335], [8.432, 9.082, 12.255], [0.678, 5.04, 11.124], [4.308, 3.884, 6.265], [1.789, 3.215, 12.56], [5.315, 3.472, 10.292], [9.495, 9.501, 8.682], [7.973, 9.884, 5.142], [5.726, 4.216, 5.542], [7.394, 2.097, 5.409], [3.8, 10.243, 7.37], [9.316, 1.894, 12.76], [7.485, 3.846, 7.459], [7.35, 5.754, 9.249], [7.238, 3.66, 5.846], [0.405, 1.994, 6.626], [0.652, 2.487, 10.387], [6.148, 5.652, 11.559], [1.698, 5.361, 7.612], [4.44, 8.902, 12.822], [2.68, 9.256, 7.993], [2.814, 3.927, 10.065], [2.159, 8.232, 10.758], [8.608, 1.912, 10.228], [7.784, 0.582, 7.472], [1.443, 4.853, 6.082], [3.001, 4.612, 5.571], [8.724, 6.078, 11.555], [8.394, 4.509, 5.067], [8.338, 4.94, 8.316], [3.43, 1.327, 7.266], [1.965, 6.646, 8.551], [0.536, 7.417, 8.608], [7.118, 9.461, 11.246], [4.382, 4.26, 7.869], [9.418, 4.222, 9.279], [0.031, 8.687, 7.738], [7.431, 8.528, 7.314], [2.306, 9.428, 9.613], [3.077, 8.754, 11.97], [5.619, 9.152, 11.83], [0.649, 3.451, 5.989], [0.347, 5.81, 5.278], [7.154, 10.098, 9.708], [4.195, 2.248, 6.178], [9.213, 5.822, 5.593], [9.158, 5.789, 7.22], [5.79, 4.084, 11.735], [9.852, 1.128, 5.745], [4.575, 7.66, 13.87], [1.534, 3.72, 11.006], [8.248, 0.815, 5.918], [3.086, 7.684, 7.933], [8.273, 8.459, 5.898], [10.147, 2.132, 8.021], [8.896, 8.903, 13.773], [4.111, 3.409, 9.237], [3.798, 1.894, 8.738], [8.061, 1.878, 11.772], [2.415, 5.756, 13.202], [7.185, 7.92, 10.526], [9.367, 0.84, 21.419], [5.443, 9.676, 22.12], [8.645, 4.94, 16.104], [4.17, 2.534, 23.317], [5.642, 5.997, 21.807], [3.688, 0.423, 16.303], [9.704, 7.691, 20.81], [0.788, 4.16, 18.706], [0.601, 2.969, 17.152], [9.438, 4.983, 18.862], [0.256, 4.897, 14.16], [3.063, 7.559, 23.064], [9.54, 7.364, 14.016], [1.275, 4.21, 21.624], [5.536, 2.464, 21.777], [7.997, 0.797, 22.955], [0.605, 6.206, 21.607], [7.191, 2.582, 15.344], [2.7, 4.591, 18.205], [6.674, 4.202, 16.195], [2.823, 4.213, 22.926], [3.624, 9.514, 23.512], [9.107, 3.669, 21.18], [6.539, 4.57, 18.24], [0.204, 2.408, 21.884], [5.926, 7.632, 18.96], [6.242, 7.945, 22.609], [7.091, 5.784, 23.304], [4.029, 4.117, 21.281], [6.557, 4.182, 21.4], [6.071, 5.446, 14.876], [8.957, 9.318, 22.917], [1.368, 8.155, 22.154], [7.932, 3.952, 19.492], [8.34, 2.172, 18.733], [6.858, 0.635, 19.152], [4.534, 3.78, 18.676], [8.218, 7.418, 22.478], [1.172, 6.16, 19.713], [9.366, 2.467, 23.436], [5.793, 9.428, 19.948], [1.692, 2.543, 23.489], [1.793, 5.968, 23.368], [1.347, 0.551, 21.948], [8.544, 10.096, 18.859], [3.004, 6.592, 17.844], [5.805, 2.396, 19.658], [4.62, 6.037, 19.08], [10.454, 9.647, 21.355], [4.096, 7.587, 21.405], [7.123, 6.776, 20.6], [0.792, 10.184, 15.754], [6.38, -0.146, 23.695], [4.238, 5.681, 14.28], [0.826, 6.074, 17.229], [9.474, 0.444, 16.56], [2.099, 8.714, 15.442], [0.145, 7.676, 18.684], [10.146, 1.0, 18.465], [7.309, 7.719, 17.646], [8.129, 4.11, 22.802], [0.398, 9.758, 19.475], [6.66, 0.736, 21.39], [1.949, 8.219, 18.351], [4.303, 10.109, 13.889], [6.89, 2.549, 23.285], [9.521, 5.843, 22.814], [4.046, 0.738, 21.441], [4.248, 5.825, 23.326], [8.011, 9.425, 16.844], [2.922, 0.933, 23.088], [1.389, 0.544, 17.5], [3.966, 9.016, 15.705], [5.585, 1.668, 13.902], [7.735, 9.148, 14.87], [9.545, 2.642, 15.071], [1.397, 1.313, 14.883], [3.604, 6.455, 16.002], [9.847, 8.181, 16.838], [9.98, 6.234, 15.76], [0.496, 2.392, 19.767], [10.181, 9.843, 14.061], [2.672, 2.21, 16.554], [4.741, 3.415, 16.713], [10.454, 6.44, 12.28], [0.84, 0.703, 12.41], [2.699, 3.852, 14.992], [4.443, 8.314, 17.676], [6.414, 0.027, 17.362], [4.734, 3.961, 12.943], [3.288, 2.17, 18.496], [3.195, 10.289, 19.01]]}, "run_times": ["melt and quench of 2 cells with the learned potential PET-MAD, 64 runs (164 atoms): 3,184 to 4,962 s each on 4 vCPUs (AMD EPYC, Intel Xeon).", "r²SCAN relaxation, 128 runs (164 atoms): 120 to 1,260 s each on 16 vCPUs (AMD EPYC, Intel Xeon).", "HSE06 single point, 4 runs (164 atoms): 461 to 1,024 s each on 16 vCPUs (AMD EPYC, Intel Xeon)."]}